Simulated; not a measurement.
{"defect": "a vacancy of O", "place": "2.0 Å from the electrode's outer plane at interface 1", "stack": "orthorhombic Hf₀.₅Zr₀.₅O₂ between W(001) electrodes", "series": ["A vacancy of O (3-fold in the interior), in a stack of orthorhombic Hf₀.₅Zr₀.₅O₂ between W(001) electrodes, by its depth", "A vacancy of O at the interface, for orthorhombic Hf₀.₅Zr₀.₅O₂ between electrodes, by the electrode", "A vacancy of O (4-fold in the interior), in a stack of orthorhombic Hf₀.₅Zr₀.₅O₂ between W(001) electrodes, by its depth"], "model": "The clean cell has 258 atoms and an area of 133 Å², with sides of 11.4 and 11.7 Å. It repeats the electrode and the oxide with no vacuum, so it's a shorted capacitor with two interfaces, whose outer planes of metal are 18.3 Å apart. The electrode is 6 atomic planes of bcc W(001). It's strained by +3.0% and −1.2% in the plane, to fit the oxide, which has r²SCAN's lattice. The oxide has its exact formula, with no further oxygen for the electrode. Its interior is polarised across the layers, from interface 2 towards interface 1, and its planes of Hf and Zr alternate. From interface 1 to 2, its planes of 10 cations have 10, 20, 20, 20, 20, 18 and 12 O atoms before, between and after them. At interface 2 the electrode has drawn O outwards, so that the oxide's outer layers there are rebuilt and have O vacancies of their own. The learned potential PET-MAD annealed its faces from 2200 K, with springs that kept the electrode whole and the layers from mixing. r²SCAN took the lowest of 3 such stacks, tried 14 local disturbances on it (none of the last round lowered it by over 0.06 eV), and relaxed its atoms and period. It is one model, and a real interface has many structures.", "method": "Plane-wave PAW DFT, with waves that fade out about a cutoff of 510 eV and end at 561, a shifted 2×2×1 k-mesh and 0.2 eV of Gaussian smearing, extrapolated to none. The meta-GGA r²SCAN relaxed all the atoms. The screened hybrid HSE06, the meta-GGA LAK and the GGA PBEsol are single points on its structures. Each functional's last run had a search for lower electronic states, and a free spin unless a note says otherwise. A hybrid gives the oxide the widest gap of these, and is the least suited to the metal. The learned potential PET-MAD relaxed 9 starts at this site. r²SCAN relaxed 3 of the resulting forms. Before r²SCAN's lowest form was chosen, another learned potential relaxed 64 distortions of the best so far, and r²SCAN relaxed 2 of the new forms that it gave. The lattice is the clean stack's. Every formation energy includes r²SCAN's step to a 4×4×1 mesh, which is +0.03 eV. The oxide's band edges are its bulk's in the same functional, lined up by the potential at its inner atoms. The cell is neutral, so any charge on the defect comes from the electrodes, whose Fermi level sets it. Every value is for this cell's 7.5 × 10¹³ defects per cm², with no correction to a lone defect. Inside the oxide that density favours smaller charges, lowers a positive defect's levels and raises a negative one's. No value has vibrations or temperature.", "known_errors": "Against 10 measured barriers for electrons, in stacks with stoichiometric interfaces, HSE06 was 1.34 eV off on average (42% of their size), mostly too low. That failed our check, as it did no better between like cases than predicting no change. Against 8 measured barriers for electrons, in stacks with oxidised interfaces, HSE06 was 0.80 eV off on average (25% of their size), mostly too low. That failed our check, as it did no better between like cases than predicting no change. A defect's shift of the barrier had the measured sign in 9 of 9 cases in HSE06, as a median over sites, though 7 of those medians were under 0.1 eV. No formation energy or size of a shift was checked. Where this model's barriers differ from a real gate's, a defect inside the oxide can take another charge there, and its energy differs by about its charge times that. In r²SCAN, doubling the cell's area (at one k-point) lowered the formation energies of charged defects inside the oxide by 0.07 to 0.21 eV in HfO₂ (four cases, averaging 3.5% of their mean size) and by 0.4 to 0.5 eV in SiO₂ (three, 23%). It moved two in amorphous Al₂O₃ by −0.1 and +0.7 eV, the second of which had rebuilt the small cell's glass, and two at an interface by up to 0.06 eV. A harder search, from other random starts, agreed within 0.02 eV in 22 of 23 sampled cases, and lowered one O vacancy in a glass by 1.4 eV (23%). Both used only PET-MAD. Further starts from another learned potential lowered 5 of 50 cases by over 0.1 eV, by a median of 0.4 eV (19%) and up to 4.8, and the method says whether this case had those. No search annealed, so a lower form can still be missed, above all in a glass.", "notes": ["The barrier's shift is this form's, and not the defect's in general. In r²SCAN another form is 0.05 eV higher, and at this cell's density shifts it by +0.00 eV instead of +0.12.", "In PBEsol the oxide's inner atoms hold a little charge at the Fermi level, in the tails of the electrode's states or in states of their own."], "conventions": "A formation energy exchanges atoms with O₂ molecules. Edges and peaks count from the Fermi level, and the near atoms' places from the defect, with z rising through the oxide from interface 1 to 2. The barrier runs from the Fermi level to the oxide's conduction edge. The bands' shift fades towards a far electrode because the two are shorted. The barrier's shift follows that of the bands back to the nearer interface, and a positive one raises the electrode's effective work function. A peak is one in the density of Kohn–Sham states on the oxide's atoms near the defect, between −5 and +2.8 eV, and isn't a charge transition level. An orbital of both spins that lay wholly on those atoms would count as two states. The energy of moving this site's O atom elsewhere is the vacancy's formation energy plus that of the O in its new place, in a separate cell with r²SCAN's structure, so the two don't interact. A negative scavenging energy means that the electrode's interior would take it. An O that is added at the interface often takes another's site and pushes that one along it or into the oxide, so its energy depends on this model's structure.", "the_site_in_the_clean_stack_in_r²SCAN": [{"atom": "O82", "bonds_angstrom": ["W 2.03", "Hf 2.07", "Hf 2.15"], "bader_charge": -1.34}], "formation_energy_eV": {"HSE06": 5.62, "LAK": 5.7, "r²SCAN": 5.79, "PBEsol": 5.48}, "scavenging_energies_eV": {"between the electrode's inner atoms": {"HSE06": 5.67, "LAK": 5.7, "r²SCAN": 5.4, "PBEsol": 4.89}}, "moving_its_O_to_the_nearer_interface_eV": {"HSE06": 0.95, "LAK": 0.94, "r²SCAN": 0.71, "PBEsol": 0.57}, "electron_barrier_of_the_clean_interface_eV": {"HSE06": 1.09, "LAK": 0.78, "r²SCAN": 0.76, "PBEsol": 0.59}, "shift_of_that_barrier_eV": {"HSE06": 0.12, "LAK": 0.11, "r²SCAN": 0.12, "PBEsol": 0.1}, "agreement_of_the_functionals": {"formation_energy": "the same sign in all, with a spread of 0.31 eV, or 5% of its mean size", "shift_of_the_barrier": "the same sign in all, with a spread of 0.02 eV, or 18% of its mean size"}, "relaxed_structure": {"r²SCAN": {"bonds_angstrom": {"W75": {"W59": 2.51, "W54": 2.71, "W66": 2.79, "W60": 2.81, "W63": 3.0, "Hf92": 3.04, "W71": 3.13, "W49": 3.17, "W69": 3.32, "Hf93": 3.53}, "Hf92": {"O83": 2.08, "O103": 2.19, "O114": 2.24, "O111": 2.29, "W75": 3.04, "W71": 3.12}, "Hf93": {"O85": 2.04, "O81": 2.07, "O102": 2.13, "O112": 2.14, "O105": 2.15, "W66": 3.46, "W75": 3.53}}, "distances_across_the_vacancy_angstrom": {"W75–Hf92": {"now": 3.04, "clean": 3.05}, "W75–Hf93": {"now": 3.53, "clean": 3.53}, "Hf92–Hf93": {"now": 4.45, "clean": 4.06}}, "new_bonds_between_host_atoms_angstrom": {"W71–Hf92": 3.12}, "broken_bonds_angstrom": {"Hf92–O99": 2.93}, "largest_move_of_a_host_atom_angstrom": {"within 5 Å": 0.58, "beyond": 0.16}, "near_atoms_angstrom": {"W75": [0.45, 0.32, -1.93], "O111": [-0.23, 0.59, 1.97], "Hf92": [-0.21, 2.21, 0.35], "Hf93": [0.34, -2.2, 0.54], "O102": [1.88, -1.24, 1.67], "O81": [-1.62, -2.3, -0.1], "O112": [-0.8, -2.07, 2.35], "O99": [-2.65, 1.21, 1.64], "Zr123": [1.56, 0.54, 2.92], "Zr122": [-1.91, -0.42, 2.84], "O114": [1.42, 2.54, 1.85], "W69": [-1.69, -2.21, -2.1], "W66": [2.62, -1.44, -1.94], "O107": [3.31, 0.87, 1.81], "O83": [-1.64, 3.49, -0.45], "W76": [-2.61, 2.23, -1.93], "Hf95": [3.07, 2.5, 0.45], "W54": [0.45, -1.86, -3.54], "W63": [-2.12, -0.03, -3.43], "W71": [1.76, 3.16, -1.87], "O85": [0.6, -4.05, -0.3], "O103": [-1.08, 3.49, 1.91], "O105": [1.06, -3.68, 1.94], "W59": [2.31, 0.85, -3.52], "W60": [-0.29, 2.56, -3.46], "W49": [0.07, 0.38, -5.08]}}}, "other_minima_without_the_electronic_search": {"r²SCAN": [{"eV_higher": 0.05}, {"eV_higher": 0.09}]}, "electrons": {"HSE06": {"oxide_edges_nearest_the_defect_in_the_clean_stack_eV": {"valence": -4.47, "conduction": 1.09}, "those_edges_as_the_layer_of_defects_shifts_them_eV": {"valence": -4.37, "conduction": 1.2}, "peaks_that_it_adds_in_that_gap": [{"eV": -2.02, "state": "filled", "states_on_the_near_atoms": 0.4, "mostly_on": ["Hf92", "Hf95"]}], "bader_electrons_gained_by_the_electrode": 0.81, "bader_charges": {"W75": -0.41, "Hf92": 2.03, "Hf93": 2.48}, "their_changes_from_the_clean_stack": {"W75": -0.64, "Hf92": -0.43, "Hf93": -0.16}, "spin_on_the_near_atoms_muB": 0.0, "shift_of_the_oxide's_bands_eV_by_distance_from_that_interface": {"4 Å": 0.11, "7 Å": 0.08, "9 Å": 0.05, "12 Å": 0.03, "14 Å": 0.02}}, "LAK": {"oxide_edges_nearest_the_defect_in_the_clean_stack_eV": {"valence": -3.8, "conduction": 0.78}, "those_edges_as_the_layer_of_defects_shifts_them_eV": {"valence": -3.7, "conduction": 0.88}, "peaks_that_it_adds_in_that_gap": [{"eV": -1.82, "state": "filled", "states_on_the_near_atoms": 0.4, "mostly_on": ["Hf92", "Hf95"]}], "bader_electrons_gained_by_the_electrode": 0.82, "bader_charges": {"W75": -0.41, "Hf92": 2.02, "Hf93": 2.48}, "their_changes_from_the_clean_stack": {"W75": -0.63, "Hf92": -0.44, "Hf93": -0.16}, "spin_on_the_near_atoms_muB": 0.36, "shift_of_the_oxide's_bands_eV_by_distance_from_that_interface": {"4 Å": 0.1, "7 Å": 0.07, "9 Å": 0.04, "12 Å": 0.02, "14 Å": 0.01}}, "r²SCAN": {"oxide_edges_nearest_the_defect_in_the_clean_stack_eV": {"valence": -3.69, "conduction": 0.76}, "those_edges_as_the_layer_of_defects_shifts_them_eV": {"valence": -3.59, "conduction": 0.86}, "peaks_that_it_adds_in_that_gap": [{"eV": -1.7, "state": "filled", "states_on_the_near_atoms": 0.4, "mostly_on": ["Hf92", "Hf95"]}, {"eV": 0.14, "state": "at the Fermi level", "states_on_the_near_atoms": 0.4, "mostly_on": ["Hf92", "Hf93", "O111"]}], "bader_electrons_gained_by_the_electrode": 0.78, "bader_charges": {"W75": -0.38, "Hf92": 1.97, "Hf93": 2.43}, "their_changes_from_the_clean_stack": {"W75": -0.61, "Hf92": -0.44, "Hf93": -0.16}, "spin_on_the_near_atoms_muB": 0.0, "shift_of_the_oxide's_bands_eV_by_distance_from_that_interface": {"4 Å": 0.1, "7 Å": 0.07, "9 Å": 0.04, "12 Å": 0.03, "14 Å": 0.01}}, "PBEsol": {"oxide_edges_nearest_the_defect_in_the_clean_stack_eV": {"valence": -3.28, "conduction": 0.59}, "those_edges_as_the_layer_of_defects_shifts_them_eV": {"valence": -3.19, "conduction": 0.68}, "peaks_that_it_adds_in_that_gap": [{"eV": -1.53, "state": "filled", "states_on_the_near_atoms": 0.4, "mostly_on": ["Hf92"]}, {"eV": 0.13, "state": "at the Fermi level", "states_on_the_near_atoms": 0.4, "mostly_on": ["Hf92", "Hf93", "O111"]}], "bader_electrons_gained_by_the_electrode": 0.72, "bader_charges": {"W75": -0.34, "Hf92": 1.86, "Hf93": 2.31}, "their_changes_from_the_clean_stack": {"W75": -0.58, "Hf92": -0.43, "Hf93": -0.16}, "spin_on_the_near_atoms_muB": 0.0, "shift_of_the_oxide's_bands_eV_by_distance_from_that_interface": {"4 Å": 0.09, "7 Å": 0.06, "9 Å": 0.04, "12 Å": 0.02, "14 Å": 0.01}}}, "run_times": ["search of the defect's forms with the learned potential PET-MAD, 3 runs (257 to 259 atoms): 285 to 577 s each on 16 vCPUs (AMD EPYC).", "relaxation with r²SCAN, 21 runs (257 to 259 atoms): 137 to 1,366 s each on 16 vCPUs (AMD EPYC, Intel Xeon).", "single point with r²SCAN, 8 runs (257 to 259 atoms): 323 to 1,481 s each on 32 vCPUs (AMD EPYC, Intel Xeon).", "relaxations with a learned potential, and not DFT, 3 runs (257 to 259 atoms): 5 to 13 s each on one shared H100.", "single point with HSE06, 2 runs (258 to 259 atoms): 244 to 408 s each on one H100.", "single point with HSE06, 2 runs (257 to 259 atoms): 251 to 334 s each on one H200.", "single point with LAK, 4 runs (257 to 259 atoms): 1,555 to 3,667 s each on 32 vCPUs (AMD EPYC).", "single point with PBEsol, 4 runs (257 to 259 atoms): 580 to 1,032 s each on 32 vCPUs (AMD EPYC, Intel Xeon).", "survey of an interstitial's places with the learned potential PET-MAD, 2 runs (259 atoms): 132 to 194 s each on 16 vCPUs (AMD EPYC)."]}